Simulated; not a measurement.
{"formula": "Y8Sn3GeTe4", "space_group": "R-3m", "property": "electric field gradients and quadrupole couplings", "method": {"name": "r²SCAN+rVV10", "program": "dft", "known_error": "In our tests on 74 crystals, 83 quadrupole couplings of various elements lay typically 10% from the measured ones, and within 25% four times in five, though small ones can be far off."}, "notes": ["The gradients are for atoms at rest. Vzz is the tensor's principal value of largest size. A coupling is the size of eQVzz/h, for the isotope's tabulated quadrupole moment Q (Stone, IAEA, INDC(NDS)-0833, 2021). A site's number counts its element's sites in the structure's order.", "Spin–orbit coupling is left out, which can move the gradients at and beside Sn and Te. In our tests it moved some heavy elements' by next to nothing, and Bi's in Bi₂Se₃ by over half."], "caution": "Some of these results are doubtful; see the notes after them.", "values": {"sites": {"Y1": {"Vzz_1e21_V_per_m2": 0.3, "asymmetry": 0.0}, "Y2": {"Vzz_1e21_V_per_m2": 0.62, "asymmetry": 0.15}, "Sn": {"Vzz_1e21_V_per_m2": 1.96, "asymmetry": 0.58}, "Ge": {"Vzz_1e21_V_per_m2": 1.08, "asymmetry": 0.0, "Vzz_axis": "along c", "isotope": "73Ge", "quadrupole_coupling_size_MHz": 5.11, "highest_NQR_line_MHz": 0.851}, "Te1": {"Vzz_1e21_V_per_m2": -3.14, "asymmetry": 0.0}, "Te2": {"Vzz_1e21_V_per_m2": 2.86, "asymmetry": 0.67}}}, "structure": {"cell": {"a": 8.687, "c": 21.457}, "sites": [["Y", "6c", 0, 0, 0.2455], ["Y", "18h", 0.1621, 0.8379, 0.5763], ["Sn", "9d", 0.5, 0, 0.5], ["Ge", "3b", 0, 0, 0.5], ["Te", "3a", 0, 0, 0], ["Te", "9e", 0.5, 0, 0]], "relaxed_in": "r²SCAN+rVV10", "starting_structure": "a calculated one from the Alexandria database"}, "ground_state": {"method": "r²SCAN+rVV10", "program": "dft", "energy_above_hull_meV_per_atom": 16, "magnetic_order": "none"}, "notes_on_the_results": {"notes": ["By Löwdin's projections, Ge's p orbital along the axis of Vzz holds 1.17 electrons, and the two across it 1.15 each on average. These counts move charge from anions to cations, so they compare only between sites with like neighbours, and to about 0.03 electron. In our tests an imbalance of under 0.2 electron followed the gradient poorly.", "At Y1, Y2, Sn, Te1 and Te2, a coarser mesh of k-points may change the gradient by up to a quarter, or by 0.04 × 10²¹ V/m² where it is small.", "The remaining notes are on the crystal's structure and ground state.", "The ground state's bands, in r²SCAN+rVV10, touch or overlap only slightly, and that functional can close a real gap."]}, "run_times": {"this_property": ["r²SCAN+rVV10 single point with electric field gradients, 2 runs (16 atoms): 14 s (6×6×6 k-mesh) and 20 s (432 k-points) on 16 vCPUs (AMD EPYC).", "r²SCAN+rVV10 single point (16 atoms, 8×8×8 k-mesh): 36 s on 16 vCPUs (AMD EPYC).", "Together these used 19 vCPU-minutes."]}}